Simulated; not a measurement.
{"formula": "BaLa5Ag6", "space_group": "Cmmm", "property": "electric field gradients and quadrupole couplings", "method": {"name": "r²SCAN", "program": "dft", "known_error": "In our tests on 74 crystals, 83 quadrupole couplings of various elements lay typically 10% from the measured ones, and within 25% four times in five, though small ones can be far off."}, "caution": "Some of these results are doubtful; see the notes after them.", "structure": {"cell": {"a": 5.429, "b": 16.407, "c": 7.714}, "sites": [["Ba", "2a", 0, 0, 0], ["La", "2d", 0, 0, 0.5], ["La", "4i", 0, 0.3353, 0], ["La", "4j", 0, 0.3344, 0.5], ["Ag", "4l", 0, 0.5, 0.2734], ["Ag", "8n", 0, 0.1752, 0.2559]], "relaxed_in": "r²SCAN", "starting_structure": "a guess, made by putting other elements into a known structure and scaling its cell"}, "values": {"sites": null}, "ground_state": {"method": "r²SCAN", "program": "dft", "energy_above_hull_meV_per_atom": 30, "magnetic_order": "none"}, "notes_on_the_results": {"notes": ["The gradients are for atoms at rest. Vzz is the tensor's principal value of largest size, in 10²¹ V/m², and η its asymmetry. C_Q is the size of eQVzz/h, for ¹³⁹La, which has spin 7/2 and Q = +206 mb (Stone, IAEA, INDC(NDS)-0833, 2021). A site's number counts its element's sites in the structure's order. None is given as a value, since a gradient at La didn't settle.", "At La1, Vzz = +3.15 along c and η = 0.40, so ¹³⁹La has C_Q = 15.7 MHz and its highest NQR line at 3.31 MHz.", "At La2, Vzz = −1.78 along c and η = 0.02, so ¹³⁹La has C_Q = 8.87 MHz and its highest NQR line at 1.90 MHz. A coarser mesh of k-points changes it by 9%.", "The gradient at La3 didn't settle, since its Vzz of about −0.27 changes by 0.11 on a coarser mesh of k-points.", "Vzz at other sites: Ba −1.39, Ag1 +2.36, Ag2 +2.68.", "At another element's site that isn't called unsure, a coarser mesh of k-points may change the gradient by up to a quarter, or by 0.04 × 10²¹ V/m² where it is small."]}, "run_times": {"this_property": ["r²SCAN single point with electric field gradients, 2 runs (12 atoms): 23 s (270 k-points) and 40 s (540 k-points) on 16 vCPUs (Intel Xeon)."]}}